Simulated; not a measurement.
{"material": "monolayer ZrS₃ on Mo(111)", "family": "contacts to monolayer semiconductors", "design": {"channel": "ZrS3", "contact": "Mo", "face": "(111)"}, "system": "monolayer ZrS₃ on Mo(111)", "channel": "ZrS₃", "contact": "Mo", "contact_structure": "bcc", "contact_face": "(111)", "method": "One unstrained sheet on a slab of the contact, relaxed in r²SCAN+rVV10 by our DFT code, with 0.1 eV of Gaussian smearing, from a structure that the learned potential PET-MAD had chosen and relaxed. The free sheet's HSE06 band edges, with spin–orbit shifts from r²SCAN in VASP, are placed by the electrostatic potential at the sheet's innermost atoms. The values are the cells' weighted mean.", "check_against_measurements": {"summary": "Against published spectra of 18 monolayers on clean conductors (such as those of Bruix et al.), hole barriers were 0.20 eV off (root mean square, and 0.64 at worst), and the change from one channel to another 0.13 eV off, while three monolayer transistors' electron barriers (Xing et al. and Liu et al.) were 0.16 to 0.63 eV under the calculated ones. The change from one contact to another is much less sure: in those spectra it was 0.23 eV off, no better than predicting no change (0.20), and in devices, mostly of thicker flakes that were calculated as one sheet, it was 0.34 eV off against 0.42, a gain that rests on one laboratory's series, with only 5 of 14 large calculated changes measured at half their size or more. One more measured contact gave no result, as its relaxation didn't settle. A later comparison, with one spectrum each of MoSSe, WSSe, PtTe₂, phosphorene, arsenene and PbI₂ (such as that of Sakano et al.), was worse: their hole barriers were 0.38 eV off (0.73 for phosphorene), and a change of channel 0.41 eV, against 0.73 for predicting none. Beyond those, only the dichalcogenides of Mo and W, PtSe₂, InSe and GaSe were compared. The other properties, the metallic compounds and most of the other contacts weren't.", "properties": {"electron barrier": {"bar": "missed, with an error of 0.23 eV in a change of contact in spectra, against 0.20 for predicting no change, though it met the bar in devices and, over all the spectra, for a change of channel", "least_change_taken_as_resolved": "0.45 eV"}, "hole barrier": {"bar": "missed, with an error of 0.23 eV in a change of contact in spectra, against 0.20 for predicting no change, though it met the bar in devices and, over all the spectra, for a change of channel", "least_change_taken_as_resolved": "0.45 eV"}}, "failed": {"a barrier's change between two contacts, against spectra": "an error in a change of 0.23 eV, against a bar of 0.40 and 0.20 for predicting no change, though it beat that against devices"}}, "limits": "This is an ideal, clean and static contact to an undoped sheet, unlike a metal that is evaporated straight onto one. The free sheet's edges are moved rigidly, which leaves out the contact's screening of the gap and the mixing of their states. Barriers read from transistors can be far lower. Only pure Fe, Co and Ni have spin, and no charge density wave is looked for, though a contact's free top layer can relax into one. The sheet can shift one thin slab's work function by up to about 0.3 eV.", "caution": "Some of these results are doubtful; see the notes after them.", "definitions": "The electron barrier is the sheet's conduction edge less the Fermi level, and the hole barrier the Fermi level less its valence edge. The spacing is between the two facing planes of atoms. The work of separation parts the two without letting either relax.", "free_sheet": {"structure": "ZrSe₃ type", "lattice_A": [3.635, 5.155], "ionisation_energy_eV": 6.634, "electron_affinity_eV": 4.61}, "values": {"electron_barrier_eV": 0.055, "hole_barrier_eV": 1.969, "work_function_of_slab_underside_eV": 4.078, "vacuum_level_change_on_adding_sheet_eV": 0.616, "rigid_work_of_separation_J_per_m2": 5.253, "spacing_between_outer_planes_A": 1.471}, "cells": [{"contact_thickness": "9 planes", "contact_strains": [0.0269, -0.0407], "area_A2": 168.62, "weight": 0.5, "values": {"electron_barrier_eV": 0.049, "hole_barrier_eV": 1.975, "work_function_of_slab_underside_eV": 4.036, "vacuum_level_change_on_adding_sheet_eV": 0.653, "rigid_work_of_separation_J_per_m2": 5.264, "spacing_between_outer_planes_A": 1.448}, "largest_force_eV_per_A": 0.032, "structure_from_learned_potential": {"cell_A": [[10.904, 5.155, 0.0], [-10.904, 10.31, 0.0], [0.0, 0.0, 28.769]], "symbols": ["Zr", "Zr", "S", "S", "S", "S", "S", "S", "Zr", "Zr", "S", "S", "S", "S", "S", "S", "Zr", "Zr", "S", "S", "S", "S", "S", "S", "Zr", "Zr", "S", "S", "S", "S", "S", "S", "Zr", "Zr", "S", "S", "S", "S", "S", "S", "Zr", "Zr", "S", "S", "S", "S", "S", "S", "Zr", "Zr", "S", "S", "S", "S", "S", "S", "Zr", "Zr", "S", "S", "S", "S", "S", "S", "Zr", "Zr", "S", "S", "S", "S", "S", "S", "Mo", "Mo", "Mo", "Mo", "Mo", "Mo", "Mo", "Mo", "Mo", "Mo", "Mo", "Mo", "Mo", "Mo", "Mo", "Mo", "Mo", "Mo", "Mo", "Mo", "Mo", "Mo", "Mo", "Mo", "Mo", "Mo", "Mo", "Mo", "Mo", "Mo", "Mo", "Mo", "Mo", "Mo", "Mo", "Mo", "Mo", "Mo", "Mo", "Mo", "Mo", "Mo", "Mo", "Mo", "Mo", "Mo", "Mo", "Mo", "Mo", "Mo", "Mo", "Mo", "Mo", "Mo", "Mo", "Mo", "Mo", "Mo", "Mo", "Mo", "Mo", "Mo", "Mo", "Mo", "Mo", "Mo", "Mo", "Mo", "Mo", "Mo", "Mo", "Mo", "Mo", "Mo", "Mo", "Mo", "Mo", "Mo", "Mo", "Mo", "Mo", "Mo", "Mo", "Mo", "Mo", "Mo", "Mo", "Mo", "Mo", "Mo"], "positions_A": [[-8.856, 12.448, 20.232], [-7.068, 15.039, 17.628], [-9.664, 13.081, 15.339], [-6.987, 13.46, 21.753], [-8.511, 15.803, 15.63], [-7.117, 16.602, 21.665], [-9.012, 15.032, 19.194], [-6.966, 17.648, 18.235], [-5.19, 7.316, 20.039], [-3.491, 9.802, 17.211], [-4.39, 8.398, 15.235], [-3.361, 8.367, 21.562], [-5.415, 11.112, 15.563], [-3.309, 11.345, 21.589], [-5.191, 9.888, 19.126], [-3.459, 12.444, 18.169], [-5.193, 12.432, 20.149], [-3.259, 15.031, 17.532], [-5.905, 13.834, 15.79], [-3.306, 13.415, 21.634], [-5.28, 15.822, 15.984], [-3.359, 16.581, 21.762], [-5.164, 15.02, 19.335], [-3.426, 17.58, 18.327], [-1.554, 2.154, 20.151], [0.213, 4.652, 17.117], [-1.6, 3.231, 16.146], [0.222, 3.185, 21.757], [-1.633, 6.072, 15.462], [0.222, 6.308, 21.561], [-1.523, 4.757, 19.086], [0.299, 7.308, 17.996], [-1.553, 7.326, 19.963], [0.254, 9.752, 17.058], [0.149, 8.347, 14.647], [0.219, 8.379, 21.556], [-1.78, 10.513, 15.477], [0.256, 11.37, 21.518], [-1.54, 9.862, 18.918], [0.263, 12.451, 17.957], [-1.551, 12.414, 19.963], [0.348, 15.04, 17.33], [-2.876, 13.815, 15.426], [0.239, 13.436, 21.564], [-1.411, 16.091, 15.98], [0.224, 16.579, 21.768], [-1.438, 15.004, 19.252], [0.314, 17.576, 18.326], [2.036, 7.339, 20.021], [4.014, 9.882, 17.53], [2.537, 9.481, 15.496], [3.808, 8.367, 21.665], [3.36, 12.384, 14.623], [3.863, 11.404, 21.537], [1.974, 9.929, 19.023], [3.841, 12.524, 18.113], [2.054, 12.474, 19.992], [3.875, 15.146, 17.358], [-0.046, 13.184, 14.611], [3.871, 13.471, 21.593], [2.218, 15.195, 15.453], [3.919, 16.539, 21.731], [2.1, 15.061, 19.201], [3.793, 17.612, 18.306], [5.709, 7.3, 20.225], [7.583, 9.814, 17.22], [6.266, 8.324, 15.305], [7.538, 8.343, 21.747], [5.694, 11.099, 16.165], [7.551, 11.453, 21.569], [5.854, 9.85, 19.232], [7.546, 12.481, 18.132], [6.534, 6.268, 13.934], [3.229, 3.341, 14.089], [0.07, 0.146, 14.118], [2.219, 7.266, 13.978], [-1.102, 4.126, 14.022], [1.219, 11.276, 13.956], [-2.218, 8.31, 14.152], [-5.463, 5.054, 14.001], [-3.381, 12.119, 14.007], [-6.458, 9.346, 14.182], [8.268, 4.456, 13.233], [-5.819, 11.723, 13.14], [-9.012, 8.645, 13.262], [4.021, 5.535, 13.1], [0.746, 2.44, 13.085], [3.02, 9.585, 13.058], [-0.398, 6.473, 13.192], [-3.554, 3.478, 13.101], [-1.464, 10.66, 13.069], [-4.688, 7.512, 13.074], [-0.727, 13.059, 12.274], [-3.998, 9.966, 12.274], [-7.269, 6.873, 12.274], [5.815, 3.78, 12.274], [-8.36, 10.997, 12.274], [4.725, 7.904, 12.274], [1.454, 4.811, 12.274], [-1.817, 1.718, 12.274], [0.364, 8.935, 12.274], [-2.908, 5.842, 12.274], [1.09, 11.341, 11.338], [-2.181, 8.248, 11.338], [-5.452, 5.155, 11.338], [-3.271, 12.372, 11.338], [-6.542, 9.279, 11.338], [6.542, 6.186, 11.338], [3.271, 3.093, 11.338], [0.0, 0.0, 11.338], [2.181, 7.217, 11.338], [-1.09, 4.124, 11.338], [2.908, 9.622, 10.405], [-0.364, 6.529, 10.405], [-3.635, 3.436, 10.405], [-1.454, 10.653, 10.405], [-4.725, 7.56, 10.405], [8.36, 4.468, 10.405], [-5.815, 11.684, 10.405], [-9.087, 8.591, 10.405], [3.998, 5.498, 10.405], [0.727, 2.406, 10.405], [4.725, 7.904, 9.492], [1.454, 4.811, 9.492], [-1.817, 1.718, 9.492], [0.364, 8.935, 9.492], [-2.908, 5.842, 9.492], [-0.727, 13.059, 9.492], [-3.998, 9.966, 9.492], [-7.269, 6.873, 9.492], [5.815, 3.78, 9.492], [-8.36, 10.997, 9.492], [6.542, 6.186, 8.475], [3.271, 3.093, 8.475], [0.0, 0.0, 8.475], [2.181, 7.217, 8.475], [-1.09, 4.124, 8.475], [1.09, 11.341, 8.475], [-2.181, 8.248, 8.475], [-5.452, 5.155, 8.475], [-3.271, 12.372, 8.475], [-6.542, 9.279, 8.475], [8.36, 4.468, 7.72], [-5.815, 11.684, 7.72], [1.817, 13.746, 7.72], [3.998, 5.498, 7.72], [0.727, 2.406, 7.72], [2.908, 9.622, 7.72], [-0.364, 6.529, 7.72], [7.269, 8.591, 7.72], [-1.454, 10.653, 7.72], [-4.725, 7.56, 7.72], [-0.727, 13.059, 7.0], [-3.998, 9.966, 7.0], [-7.269, 6.873, 7.0], [5.815, 3.78, 7.0], [-8.36, 10.997, 7.0], [4.725, 7.904, 7.0], [1.454, 4.811, 7.0], [-1.817, 1.718, 7.0], [0.364, 8.935, 7.0], [-2.908, 5.842, 7.0]]}, "structure_after_dft": {"cell_A": [[10.904, 5.155, 0.0], [-10.904, 10.31, 0.0], [0.0, 0.0, 28.769]], "symbols": ["Zr", "Zr", "S", "S", "S", "S", "S", "S", "Zr", "Zr", "S", "S", "S", "S", "S", "S", "Zr", "Zr", "S", "S", "S", "S", "S", "S", "Zr", "Zr", "S", "S", "S", "S", "S", "S", "Zr", "Zr", "S", "S", "S", "S", "S", "S", "Zr", "Zr", "S", "S", "S", "S", "S", "S", "Zr", "Zr", "S", "S", "S", "S", "S", "S", "Zr", "Zr", "S", "S", "S", "S", "S", "S", "Zr", "Zr", "S", "S", "S", "S", "S", "S", "Mo", "Mo", "Mo", "Mo", "Mo", "Mo", "Mo", "Mo", "Mo", "Mo", "Mo", "Mo", "Mo", "Mo", "Mo", "Mo", "Mo", "Mo", "Mo", "Mo", "Mo", "Mo", "Mo", "Mo", "Mo", "Mo", "Mo", "Mo", "Mo", "Mo", "Mo", "Mo", "Mo", "Mo", "Mo", "Mo", "Mo", "Mo", "Mo", "Mo", "Mo", "Mo", "Mo", "Mo", "Mo", "Mo", "Mo", "Mo", "Mo", "Mo", "Mo", "Mo", "Mo", "Mo", "Mo", "Mo", "Mo", "Mo", "Mo", "Mo", "Mo", "Mo", "Mo", "Mo", "Mo", "Mo", "Mo", "Mo", "Mo", "Mo", "Mo", "Mo", "Mo", "Mo", "Mo", "Mo", "Mo", "Mo", "Mo", "Mo", "Mo", "Mo", "Mo", "Mo", "Mo", "Mo", "Mo", "Mo", "Mo", "Mo"], "positions_A": [[-8.966, 12.708, 20.296], [-7.249, 15.375, 17.732], [-9.586, 13.344, 15.371], [-7.074, 13.754, 21.771], [-8.838, 16.307, 16.03], [-7.239, 16.885, 21.678], [-9.154, 15.306, 19.327], [-7.067, 17.949, 18.309], [-5.307, 7.578, 20.01], [-3.748, 9.964, 17.192], [-4.46, 8.478, 15.273], [-3.5, 8.647, 21.544], [-5.597, 11.239, 15.544], [-3.419, 11.623, 21.544], [-5.352, 10.155, 19.173], [-3.617, 12.701, 18.124], [-5.325, 12.703, 20.127], [-3.458, 15.261, 17.441], [-6.187, 14.114, 15.874], [-3.418, 13.692, 21.576], [-5.587, 16.135, 15.892], [-3.482, 16.835, 21.78], [-5.268, 15.294, 19.345], [-3.536, 17.802, 18.334], [-1.67, 2.388, 20.157], [0.116, 4.878, 17.188], [-1.614, 3.368, 16.162], [0.086, 3.427, 21.808], [-1.622, 6.197, 15.534], [0.086, 6.619, 21.6], [-1.652, 4.977, 19.158], [0.141, 7.574, 18.069], [-1.684, 7.609, 19.963], [0.16, 10.035, 17.003], [0.084, 8.733, 14.678], [0.074, 8.692, 21.567], [-2.003, 10.724, 15.564], [0.116, 11.646, 21.479], [-1.712, 10.129, 18.876], [0.161, 12.735, 17.958], [-1.685, 12.678, 19.882], [0.317, 15.343, 17.369], [-3.141, 14.036, 15.315], [0.082, 13.716, 21.507], [-1.479, 16.183, 15.961], [0.095, 16.814, 21.804], [-1.628, 15.266, 19.203], [0.218, 17.835, 18.38], [1.899, 7.638, 20.045], [3.925, 10.207, 17.598], [2.659, 9.365, 15.538], [3.695, 8.647, 21.704], [3.222, 12.362, 14.599], [3.75, 11.639, 21.493], [1.82, 10.194, 19.033], [3.736, 12.786, 18.089], [1.923, 12.748, 19.971], [3.705, 15.397, 17.347], [-0.105, 13.112, 14.558], [3.744, 13.706, 21.586], [2.06, 15.129, 15.48], [3.833, 16.832, 21.783], [2.004, 15.33, 19.298], [3.646, 17.896, 18.342], [5.596, 7.567, 20.238], [7.564, 9.988, 17.186], [6.35, 8.4, 15.321], [7.43, 8.6, 21.754], [5.626, 11.165, 16.118], [7.406, 11.733, 21.578], [5.778, 10.099, 19.245], [7.424, 12.678, 18.14], [6.58, 6.281, 13.93], [3.268, 3.166, 13.957], [-0.111, 0.127, 14.088], [2.136, 7.268, 13.985], [-1.117, 4.225, 14.01], [1.137, 11.03, 14.214], [-2.258, 8.341, 14.19], [-5.434, 5.045, 13.926], [-3.422, 12.212, 13.968], [-6.503, 9.331, 14.149], [8.293, 4.478, 13.14], [-5.815, 11.708, 13.124], [-9.076, 8.668, 13.28], [4.016, 5.515, 13.159], [0.722, 2.445, 13.155], [3.032, 9.569, 13.1], [-0.368, 6.551, 13.182], [-3.556, 3.47, 13.097], [-1.504, 10.63, 13.158], [-4.701, 7.556, 13.092], [-0.727, 13.059, 12.236], [-3.998, 9.966, 12.236], [-7.269, 6.873, 12.236], [5.815, 3.78, 12.236], [-8.36, 10.997, 12.236], [4.725, 7.904, 12.236], [1.454, 4.811, 12.236], [-1.817, 1.718, 12.236], [0.364, 8.935, 12.236], [-2.908, 5.842, 12.236], [1.09, 11.341, 11.349], [-2.181, 8.248, 11.349], [-5.452, 5.155, 11.349], [-3.271, 12.372, 11.349], [-6.542, 9.279, 11.349], [6.542, 6.186, 11.349], [3.271, 3.093, 11.349], [0.0, 0.0, 11.349], [2.181, 7.217, 11.349], [-1.09, 4.124, 11.349], [2.908, 9.622, 10.361], [-0.364, 6.529, 10.361], [-3.635, 3.436, 10.361], [-1.454, 10.653, 10.361], [-4.725, 7.56, 10.361], [8.36, 4.468, 10.361], [-5.815, 11.684, 10.361], [-9.087, 8.591, 10.361], [3.998, 5.498, 10.361], [0.727, 2.406, 10.361], [4.725, 7.904, 9.482], [1.454, 4.811, 9.482], [-1.817, 1.718, 9.482], [0.364, 8.935, 9.482], [-2.908, 5.842, 9.482], [-0.727, 13.059, 9.482], [-3.998, 9.966, 9.482], [-7.269, 6.873, 9.482], [5.815, 3.78, 9.482], [-8.36, 10.997, 9.482], [6.542, 6.186, 8.456], [3.271, 3.093, 8.456], [0.0, 0.0, 8.456], [2.181, 7.217, 8.456], [-1.09, 4.124, 8.456], [1.09, 11.341, 8.456], [-2.181, 8.248, 8.456], [-5.452, 5.155, 8.456], [-3.271, 12.372, 8.456], [-6.542, 9.279, 8.456], [8.36, 4.468, 7.73], [-5.815, 11.684, 7.73], [1.817, 13.746, 7.73], [3.998, 5.498, 7.73], [0.727, 2.406, 7.73], [2.908, 9.622, 7.73], [-0.364, 6.529, 7.73], [7.269, 8.591, 7.73], [-1.454, 10.653, 7.73], [-4.725, 7.56, 7.73], [-0.727, 13.059, 6.997], [-3.998, 9.966, 6.997], [-7.269, 6.873, 6.997], [5.815, 3.78, 6.997], [-8.36, 10.997, 6.997], [4.725, 7.904, 6.997], [1.454, 4.811, 6.997], [-1.817, 1.718, 6.997], [0.364, 8.935, 6.997], [-2.908, 5.842, 6.997]]}}, {"contact_thickness": "10 planes", "contact_strains": [0.0269, -0.0407], "area_A2": 168.62, "weight": 0.5, "values": {"electron_barrier_eV": 0.061, "hole_barrier_eV": 1.963, "work_function_of_slab_underside_eV": 4.121, "vacuum_level_change_on_adding_sheet_eV": 0.578, "rigid_work_of_separation_J_per_m2": 5.241, "spacing_between_outer_planes_A": 1.494}, "largest_force_eV_per_A": 0.009, "structure_from_learned_potential": {"cell_A": [[10.904, 5.155, 0.0], [-10.904, 10.31, 0.0], [0.0, 0.0, 29.907]], "symbols": ["Zr", "Zr", "S", "S", "S", "S", "S", "S", "Zr", "Zr", "S", "S", "S", "S", "S", "S", "Zr", "Zr", "S", "S", "S", "S", "S", "S", "Zr", "Zr", "S", "S", "S", "S", "S", "S", "Zr", "Zr", "S", "S", "S", "S", "S", "S", "Zr", "Zr", "S", "S", "S", "S", "S", "S", "Zr", "Zr", "S", "S", "S", "S", "S", "S", "Zr", "Zr", "S", "S", "S", "S", "S", "S", "Zr", "Zr", "S", "S", "S", "S", "S", "S", "Mo", "Mo", "Mo", "Mo", "Mo", "Mo", "Mo", "Mo", "Mo", "Mo", "Mo", "Mo", "Mo", "Mo", "Mo", "Mo", "Mo", "Mo", "Mo", "Mo", "Mo", "Mo", "Mo", "Mo", "Mo", "Mo", "Mo", "Mo", "Mo", "Mo", "Mo", "Mo", "Mo", "Mo", "Mo", "Mo", "Mo", "Mo", "Mo", "Mo", "Mo", "Mo", "Mo", "Mo", "Mo", "Mo", "Mo", "Mo", "Mo", "Mo", "Mo", "Mo", "Mo", "Mo", "Mo", "Mo", "Mo", "Mo", "Mo", "Mo", "Mo", "Mo", "Mo", "Mo", "Mo", "Mo", "Mo", "Mo", "Mo", "Mo", "Mo", "Mo", "Mo", "Mo", "Mo", "Mo", "Mo", "Mo", "Mo", "Mo", "Mo", "Mo", "Mo", "Mo", "Mo", "Mo", "Mo", "Mo", "Mo", "Mo", "Mo", "Mo", "Mo", "Mo", "Mo", "Mo", "Mo", "Mo", "Mo", "Mo"], "positions_A": [[-3.072, 16.278, 21.123], [-1.384, 18.771, 18.46], [-1.127, 17.211, 15.539], [-1.287, 17.335, 22.709], [-3.371, 18.758, 16.59], [-1.271, 20.45, 22.837], [-3.101, 18.882, 20.367], [-1.416, 21.393, 19.374], [0.577, 11.162, 21.222], [2.347, 13.772, 18.619], [1.816, 12.344, 16.77], [2.341, 12.234, 22.824], [0.453, 14.946, 17.178], [2.387, 15.307, 22.728], [0.418, 13.726, 20.262], [2.358, 16.39, 19.356], [0.558, 16.346, 21.182], [2.25, 18.889, 18.261], [2.009, 17.342, 16.199], [2.388, 17.366, 22.765], [0.238, 19.851, 17.065], [2.372, 20.391, 22.755], [0.532, 18.882, 20.231], [2.312, 21.459, 19.314], [4.17, 5.958, 21.166], [5.939, 8.511, 18.644], [4.155, 7.527, 16.905], [6.02, 6.941, 22.718], [4.385, 9.612, 17.016], [5.999, 10.119, 22.895], [4.098, 8.55, 20.367], [6.024, 11.147, 19.363], [4.191, 11.162, 21.32], [5.972, 13.714, 18.392], [5.402, 12.388, 16.215], [5.975, 12.203, 22.907], [4.06, 14.979, 17.192], [6.066, 15.374, 22.684], [4.274, 13.74, 20.343], [6.041, 16.351, 19.21], [4.209, 16.369, 21.168], [5.921, 18.891, 18.22], [5.47, 17.475, 16.202], [6.083, 17.442, 22.637], [4.008, 20.169, 16.718], [6.028, 20.347, 22.664], [4.172, 18.904, 20.09], [6.008, 21.438, 19.228], [7.783, 11.178, 21.319], [9.699, 13.517, 18.557], [8.666, 11.246, 15.471], [9.643, 12.208, 22.797], [8.004, 14.46, 16.961], [9.614, 15.304, 22.71], [7.792, 13.714, 20.283], [9.78, 16.2, 19.172], [7.851, 16.328, 21.054], [9.713, 18.652, 18.243], [9.799, 17.318, 15.804], [9.605, 17.374, 22.668], [7.827, 19.746, 16.55], [9.63, 20.411, 22.709], [7.833, 18.865, 19.992], [9.611, 21.48, 19.227], [11.439, 11.131, 21.224], [13.217, 13.71, 18.401], [11.323, 12.481, 17.014], [13.292, 12.153, 22.779], [12.577, 14.598, 15.928], [13.247, 15.316, 22.878], [11.48, 13.72, 20.345], [13.344, 16.257, 19.432], [6.586, 6.209, 14.939], [3.477, 3.119, 14.911], [0.184, -0.065, 14.846], [2.137, 7.296, 14.958], [-1.125, 4.055, 14.996], [1.005, 11.397, 14.873], [-2.15, 8.402, 14.857], [-5.508, 5.175, 14.892], [-3.339, 12.517, 15.006], [-6.555, 9.133, 14.954], [8.35, 4.49, 14.078], [-5.803, 11.59, 13.988], [-8.957, 8.584, 14.07], [4.076, 5.523, 14.116], [0.823, 2.444, 14.112], [3.005, 9.654, 13.961], [-0.249, 6.538, 14.049], [-3.749, 3.408, 14.064], [-1.51, 10.644, 13.99], [-4.667, 7.571, 14.007], [-0.727, 13.059, 13.202], [-3.998, 9.966, 13.202], [-7.269, 6.873, 13.202], [5.815, 3.78, 13.202], [-8.36, 10.997, 13.202], [4.725, 7.904, 13.202], [1.454, 4.811, 13.202], [-1.817, 1.718, 13.202], [0.364, 8.935, 13.202], [-2.908, 5.842, 13.202], [1.09, 11.341, 12.278], [-2.181, 8.248, 12.278], [-5.452, 5.155, 12.278], [-3.271, 12.372, 12.278], [-6.542, 9.279, 12.278], [6.542, 6.186, 12.278], [3.271, 3.093, 12.278], [0.0, 0.0, 12.278], [2.181, 7.217, 12.278], [-1.09, 4.124, 12.278], [2.908, 9.622, 11.318], [-0.364, 6.529, 11.318], [-3.635, 3.436, 11.318], [-1.454, 10.653, 11.318], [-4.725, 7.56, 11.318], [8.36, 4.468, 11.318], [-5.815, 11.684, 11.318], [-9.087, 8.591, 11.318], [3.998, 5.498, 11.318], [0.727, 2.406, 11.318], [4.725, 7.904, 10.413], [1.454, 4.811, 10.413], [-1.817, 1.718, 10.413], [0.364, 8.935, 10.413], [-2.908, 5.842, 10.413], [-0.727, 13.059, 10.413], [-3.998, 9.966, 10.413], [-7.269, 6.873, 10.413], [5.815, 3.78, 10.413], [-8.36, 10.997, 10.413], [6.542, 6.186, 9.481], [3.271, 3.093, 9.481], [0.0, 0.0, 9.481], [2.181, 7.217, 9.481], [-1.09, 4.124, 9.481], [1.09, 11.341, 9.481], [-2.181, 8.248, 9.481], [-5.452, 5.155, 9.481], [-3.271, 12.372, 9.481], [-6.542, 9.279, 9.481], [8.36, 4.468, 8.471], [-5.815, 11.684, 8.471], [1.817, 13.746, 8.471], [3.998, 5.498, 8.471], [0.727, 2.406, 8.471], [2.908, 9.622, 8.471], [-0.364, 6.529, 8.471], [7.269, 8.591, 8.471], [-1.454, 10.653, 8.471], [-4.725, 7.56, 8.471], [-0.727, 13.059, 7.72], [-3.998, 9.966, 7.72], [-7.269, 6.873, 7.72], [5.815, 3.78, 7.72], [-8.36, 10.997, 7.72], [4.725, 7.904, 7.72], [1.454, 4.811, 7.72], [-1.817, 1.718, 7.72], [0.364, 8.935, 7.72], [-2.908, 5.842, 7.72], [1.09, 11.341, 7.0], [-2.181, 8.248, 7.0], [5.452, 10.31, 7.0], [-3.271, 12.372, 7.0], [-6.542, 9.279, 7.0], [6.542, 6.186, 7.0], [3.271, 3.093, 7.0], [0.0, 0.0, 7.0], [2.181, 7.217, 7.0], [-1.09, 4.124, 7.0]]}, "structure_after_dft": {"cell_A": [[10.904, 5.155, 0.0], [-10.904, 10.31, 0.0], [0.0, 0.0, 29.907]], "symbols": ["Zr", "Zr", "S", "S", "S", "S", "S", "S", "Zr", "Zr", "S", "S", "S", "S", "S", "S", "Zr", "Zr", "S", "S", "S", "S", "S", "S", "Zr", "Zr", "S", "S", "S", "S", "S", "S", "Zr", "Zr", "S", "S", "S", "S", "S", "S", "Zr", "Zr", "S", "S", "S", "S", "S", "S", "Zr", "Zr", "S", "S", "S", "S", "S", "S", "Zr", "Zr", "S", "S", "S", "S", "S", "S", "Zr", "Zr", "S", "S", "S", "S", "S", "S", "Mo", "Mo", "Mo", "Mo", "Mo", "Mo", "Mo", "Mo", "Mo", "Mo", "Mo", "Mo", "Mo", "Mo", "Mo", "Mo", "Mo", "Mo", "Mo", "Mo", "Mo", "Mo", "Mo", "Mo", "Mo", "Mo", "Mo", "Mo", "Mo", "Mo", "Mo", "Mo", "Mo", "Mo", "Mo", "Mo", "Mo", "Mo", "Mo", "Mo", "Mo", "Mo", "Mo", "Mo", "Mo", "Mo", "Mo", "Mo", "Mo", "Mo", "Mo", "Mo", "Mo", "Mo", "Mo", "Mo", "Mo", "Mo", "Mo", "Mo", "Mo", "Mo", "Mo", "Mo", "Mo", "Mo", "Mo", "Mo", "Mo", "Mo", "Mo", "Mo", "Mo", "Mo", "Mo", "Mo", "Mo", "Mo", "Mo", "Mo", "Mo", "Mo", "Mo", "Mo", "Mo", "Mo", "Mo", "Mo", "Mo", "Mo", "Mo", "Mo", "Mo", "Mo", "Mo", "Mo", "Mo", "Mo", "Mo", "Mo"], "positions_A": [[-3.508, 16.372, 21.055], [-1.724, 18.842, 18.201], [-1.305, 17.272, 15.625], [-1.723, 17.413, 22.648], [-3.886, 18.671, 16.565], [-1.666, 20.467, 22.667], [-3.465, 18.936, 20.21], [-1.857, 21.443, 19.186], [0.134, 11.238, 21.088], [2.029, 13.788, 18.498], [2.473, 12.703, 16.219], [1.947, 12.258, 22.638], [0.172, 14.645, 17.088], [1.947, 15.364, 22.684], [0.078, 13.8, 20.232], [1.964, 16.378, 19.323], [0.119, 16.393, 21.105], [1.93, 18.866, 18.232], [1.831, 17.248, 16.274], [1.945, 17.435, 22.687], [0.098, 19.95, 16.98], [1.922, 20.43, 22.525], [0.104, 18.909, 20.112], [1.87, 21.528, 19.139], [3.72, 6.047, 20.983], [5.522, 8.562, 18.562], [3.74, 7.53, 16.823], [5.53, 7.086, 22.568], [3.936, 9.693, 16.858], [5.527, 10.106, 22.668], [3.564, 8.623, 20.154], [5.593, 11.186, 19.248], [3.744, 11.191, 21.079], [5.64, 13.812, 18.366], [5.627, 12.348, 16.311], [5.516, 12.179, 22.721], [3.844, 15.092, 17.24], [5.626, 15.39, 22.72], [3.858, 13.771, 20.304], [5.665, 16.41, 19.301], [3.799, 16.403, 21.139], [5.62, 18.92, 18.2], [5.421, 17.363, 16.275], [5.62, 17.462, 22.698], [3.731, 20.154, 16.742], [5.531, 20.481, 22.568], [3.799, 18.94, 20.067], [5.621, 21.5, 19.144], [7.366, 11.186, 21.17], [9.187, 13.659, 18.495], [8.471, 11.142, 15.561], [9.225, 12.232, 22.643], [7.616, 14.732, 16.918], [9.262, 15.348, 22.678], [7.37, 13.771, 20.315], [9.255, 16.337, 19.182], [7.431, 16.398, 21.13], [9.226, 18.821, 18.293], [9.803, 17.29, 15.856], [9.254, 17.424, 22.68], [7.535, 19.841, 16.599], [9.182, 20.493, 22.642], [7.4, 18.959, 20.124], [9.211, 21.52, 19.14], [10.992, 11.186, 21.009], [12.704, 13.746, 18.131], [10.64, 12.665, 16.778], [12.816, 12.188, 22.595], [12.168, 14.49, 15.571], [12.844, 15.34, 22.657], [11.062, 13.8, 20.183], [12.804, 16.354, 19.134], [6.588, 6.188, 14.972], [3.402, 3.033, 14.933], [0.137, 0.058, 14.884], [2.17, 7.184, 14.926], [-1.143, 4.085, 14.961], [0.991, 11.492, 14.845], [-2.192, 8.391, 15.037], [-5.488, 5.157, 14.948], [-3.365, 12.52, 15.116], [-6.589, 9.044, 15.036], [8.309, 4.432, 14.136], [-5.813, 11.615, 14.053], [-8.986, 8.636, 14.068], [4.059, 5.469, 14.186], [0.812, 2.456, 14.168], [3.075, 9.676, 14.08], [-0.35, 6.54, 14.222], [-3.765, 3.396, 14.102], [-1.577, 10.606, 14.082], [-4.707, 7.604, 14.052], [-0.727, 13.059, 13.25], [-3.998, 9.966, 13.25], [-7.269, 6.873, 13.25], [5.815, 3.78, 13.25], [-8.36, 10.997, 13.25], [4.725, 7.904, 13.25], [1.454, 4.811, 13.25], [-1.817, 1.718, 13.25], [0.364, 8.935, 13.25], [-2.908, 5.842, 13.25], [1.09, 11.341, 12.319], [-2.181, 8.248, 12.319], [-5.452, 5.155, 12.319], [-3.271, 12.372, 12.319], [-6.542, 9.279, 12.319], [6.542, 6.186, 12.319], [3.271, 3.093, 12.319], [0.0, 0.0, 12.319], [2.181, 7.217, 12.319], [-1.09, 4.124, 12.319], [2.908, 9.622, 11.393], [-0.364, 6.529, 11.393], [-3.635, 3.436, 11.393], [-1.454, 10.653, 11.393], [-4.725, 7.56, 11.393], [8.36, 4.468, 11.393], [-5.815, 11.684, 11.393], [-9.087, 8.591, 11.393], [3.998, 5.498, 11.393], [0.727, 2.406, 11.393], [4.725, 7.904, 10.448], [1.454, 4.811, 10.448], [-1.817, 1.718, 10.448], [0.364, 8.935, 10.448], [-2.908, 5.842, 10.448], [-0.727, 13.059, 10.448], [-3.998, 9.966, 10.448], [-7.269, 6.873, 10.448], [5.815, 3.78, 10.448], [-8.36, 10.997, 10.448], [6.542, 6.186, 9.559], [3.271, 3.093, 9.559], [0.0, 0.0, 9.559], [2.181, 7.217, 9.559], [-1.09, 4.124, 9.559], [1.09, 11.341, 9.559], [-2.181, 8.248, 9.559], [-5.452, 5.155, 9.559], [-3.271, 12.372, 9.559], [-6.542, 9.279, 9.559], [8.36, 4.468, 8.545], [-5.815, 11.684, 8.545], [1.817, 13.746, 8.545], [3.998, 5.498, 8.545], [0.727, 2.406, 8.545], [2.908, 9.622, 8.545], [-0.364, 6.529, 8.545], [7.269, 8.591, 8.545], [-1.454, 10.653, 8.545], [-4.725, 7.56, 8.545], [-0.727, 13.059, 7.803], [-3.998, 9.966, 7.803], [-7.269, 6.873, 7.803], [5.815, 3.78, 7.803], [-8.36, 10.997, 7.803], [4.725, 7.904, 7.803], [1.454, 4.811, 7.803], [-1.817, 1.718, 7.803], [0.364, 8.935, 7.803], [-2.908, 5.842, 7.803], [1.09, 11.341, 7.082], [-2.181, 8.248, 7.082], [5.452, 10.31, 7.082], [-3.271, 12.372, 7.082], [-6.542, 9.279, 7.082], [6.542, 6.186, 7.082], [3.271, 3.093, 7.082], [0.0, 0.0, 7.082], [2.181, 7.217, 7.082], [-1.09, 4.124, 7.082]]}}], "notes_on_the_results": {"notes": ["in the first cell, the atoms of the sheet's lowest plane lie from 0.52 to 2.12 Å over the contact's top plane, and the barriers are means over places that differ by up to 0.27 eV", "in the second cell, the atoms of the sheet's lowest plane lie from 0.60 to 2.27 Å over the contact's top plane, and the barriers are means over places that differ by up to 0.13 eV", "in the slab's own method the sheet's conduction edge lies at −0.16 eV from the Fermi level, so with 0.1 eV of smearing electrons enter that band and hold the Fermi level there; the electron barrier uses HSE06's edge with its spin–orbit shift, which lies at +0.21 eV from that one", "a bond in the sheet has changed by over 10%, so the barriers only say where the free sheet's edges would lie"]}, "run_times": ["starting structure from the learned potential PET-MAD, 2 runs (162 to 172 atoms): 156 to 308 s each on 16 vCPUs (AMD EPYC, Intel Xeon).", "r²SCAN+rVV10 relaxation in our DFT code, 3 runs (162 to 172 atoms): 2,372 to 5,683 s each on 60 vCPUs (AMD EPYC).", "r²SCAN+rVV10 single point in our DFT code, 2 runs (162 to 172 atoms): 220 to 411 s each on 60 vCPUs (AMD EPYC).", "r²SCAN+rVV10 single points on the whole and its two parts in our DFT code, 2 runs (162 to 172 atoms): 524 to 940 s each on 60 vCPUs (AMD EPYC, Intel Xeon)."]}